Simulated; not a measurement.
{"formula": "Ta3Nb2W", "space_group": "Imma", "property": "plasma frequency and Fermi velocity", "method": {"name": "r²SCAN", "program": "The DFT code and BoltzTraP2 26.3.1", "known_error": "In our tests on 28 metals, its plasma frequencies missed the measured ones by 13% in the median and were mostly too high, most of all in the magnets Fe and FeSn, at 1.7 and 2.6 times the measured."}, "notes": ["BoltzTraP2 interpolated the bands from 8410 irreducible k-points. The sums over the Fermi surface are at 300 K, without spin–orbit coupling. The plasma frequency is Drude's, unscreened. All electrons are taken to have one mean free path λ, which isn't calculated. Correlations that make electrons heavier are left out."], "values": {"plasma_frequency_eV": 7.17, "rms_fermi_velocity_1e5_m_per_s": 5.66, "resistivity_times_mean_free_path_1e-16_ohm_m2": 5.77, "lowest_plasma_frequency_eV": 6.38, "highest_plasma_frequency_eV": 7.92, "resistivity_times_mean_free_path_along_best_axis_1e-16_ohm_m2": 4.7, "resistivity_times_mean_free_path_along_worst_axis_1e-16_ohm_m2": 7.06}, "structure": {"cell": {"a": 4.626, "b": 6.565, "c": 13.912}, "sites": [["Ta", "4a", 0, 0, 0], ["Ta", "8h", 0, 0.0076, 0.3313], ["Nb", "4e", 0, 0.25, 0.5014], ["Nb", "4e", 0, 0.25, 0.8326], ["W", "4e", 0, 0.25, 0.1662]], "relaxed_in": "r²SCAN", "starting_structure": "a calculated one from the Alexandria database"}, "ground_state": {"method": "r²SCAN", "program": "dft", "energy_above_hull_meV_per_atom": 18, "magnetic_order": "none"}, "notes_on_the_results": {"notes": ["The plasma frequency is 7.92 eV along b, 7.14 along c and 6.38 along a, with a root mean square of 7.17. On their own k-mesh, these sums have 1.08 states per eV and atom at the Fermi level.", "The resistivity times λ is 4.70 × 10⁻¹⁶ Ω m² along b, 6.02 along c and 7.06 along a, with a harmonic mean of 5.77."]}, "run_times": {"this_property": ["r²SCAN single point with band energies, 21 runs (12 atoms, 192 k-points): from 11 s (bands at 66 k-points) to 52 s (bands at 1,051 k-points) on 16 vCPUs (AMD EPYC), summing to 11 min.", "BoltzTraP2, band interpolation and Boltzmann transport, 5 runs (12 atoms, 14 bands): from 10 s (66 irreducible k-points) to 64 s (2,800 irreducible k-points) on 4 vCPUs (AMD EPYC), summing to 1.8 min.", "BoltzTraP2, band interpolation and Boltzmann transport (12 atoms, 14 bands, 8,410 irreducible k-points): 5.4 min on 32 vCPUs (AMD EPYC).", "Together these used 5.9 vCPU-hours."]}}